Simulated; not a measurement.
{"formula": "AlAsSe4", "space_group": "C2/c", "property": "Bader charges", "method": {"name": "r²SCAN+rVV10, with Bader's analysis of the density", "program": "our DFT code", "known_error": "In our tests on over 100 crystals, our DFT code's and VASP's mean charges of an element differed by 0.01 e in the median, and by about 0.3 e at most, in perchlorates, where our DFT code's match a calculation with all the electrons."}, "notes": ["A Bader charge is not an oxidation state: in a salt it's usually smaller, and in an alloy it also counts how the atoms share the space.", "Our own script averages the atoms' charges, and gives any maximum of the density on a bond between two like atoms of a non-metal or metalloid to those atoms."], "caution": "The crystal's structure or ground state is in some doubt; see the notes after the results.", "values": {"mean_charges_e": {"Al": 2.23, "As": 0.64, "Se": -0.72}, "mean_basin_volumes_Å3": {"Al": 6.2, "As": 17.8, "Se": 37.4}}, "structure": {"cell": {"a": 11.114, "b": 6.127, "c": 11.17, "beta": 113.77}, "sites": [["Al", "4e", 0, 0.0677, 0.25], ["As", "4e", 0, 0.5663, 0.25], ["Se", "8f", 0.0464, 0.1906, 0.925], ["Se", "8f", 0.1757, 0.3264, 0.2941]], "relaxed_in": "r²SCAN+rVV10", "starting_structure": "a calculated one from the Alexandria database"}, "ground_state": {"method": "r²SCAN+rVV10", "program": "our DFT code", "energy_above_hull_meV_per_atom": 110, "magnetic_order": "none"}, "notes_on_the_results": {"notes": ["The remaining notes are on the crystal's structure and ground state.", "The crystal's relaxation began in space group P-1 with 12 atoms in the primitive cell, and ended within 0.03 Å of the higher symmetry of space group C2/c.", "At its size, the gap in r²SCAN+rVV10 is typically 20 to 40% too narrow, by our tests, and can be under half the real one."]}, "run_times": {"this_property": ["Our DFT code, r²SCAN+rVV10 single point with Bader charges (12 atoms, 108 k-points): 20 s on 16 vCPUs (Intel Xeon)."]}}